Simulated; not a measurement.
{"formula": "Ba2In2Sn3", "space_group": "C2/m", "property": "relaxed structure and formation energy", "method": {"name": "r²SCAN", "program": "dft", "known_error": "On alloys and other crystals with few anions or none in our tests, it missed measured formation enthalpies by 0.05 eV per atom and volumes by 1.5% on average. Its competing phases and elements may have used any of our builds. Put on one zero, their energies agreed within 0.13 meV per atom in nine of ten, but about one magnetic run in fifty ended in another state."}, "notes": ["A learned potential took the relaxation's first steps, and DFT finished it. No distortion of lower symmetry was looked for, except any that an order of spins or orbitals brings, so the crystal may be unstable against one.", "The values with spin–orbit coupling rest on a further run, with no atom moved. All the others leave it out.", "The hull is built from a list of measured and predicted phases of these elements, in the same method. Most of those were relaxed by a learned potential and then loosely by DFT, which in a few left the potential's cell as it was.", "The states at the Fermi level are averaged over about 0.1 eV.", "A label such as Sn1 counts that element's sites, in the structure's order.", "The formation energy is relative to bcc Ba, tetragonal In and grey Sn.", "Our list of phases has no other structure of this formula, so none was compared.", "r²SCAN puts grey tin, the reference for Sn, about 0.1 eV per atom too far below white tin, the metal (against the real difference in Mehl et al., arXiv:2010.07168). So a metal's formation energy can be about 0.1 eV too high for each Sn atom, as our fit to measured intermetallics also finds, with a wide scatter. That changes its energy above the hull only where elemental Sn is a competing phase."], "structure": {"cell": {"a": 12.438, "b": 4.879, "c": 7.944, "beta": 109.17}, "sites": [["Ba", "4i", 0.3604, 0, 0.2151], ["In", "4i", 0.3376, 0, 0.7388], ["Sn", "2a", 0, 0, 0], ["Sn", "4i", 0.0976, 0, 0.4325]], "relaxed_in": "r²SCAN", "before_relaxation": {"source": "a calculated one from the Alexandria database", "space_group": "C2/m", "cell": {"a": 12.496, "b": 4.935, "c": 7.957, "beta": 109.17}, "sites": [["Ba", "4i", 0.361, 0, 0.2177], ["In", "4i", 0.339, 0, 0.7449], ["Sn", "2a", 0, 0, 0], ["Sn", "4i", 0.0991, 0, 0.4334]]}}, "values": {"formation_energy_eV_per_atom": -0.554, "energy_above_hull_meV_per_atom": 77, "cohesive_energy_eV_per_atom": 3.22, "band_gap_eV": 0.0, "states_at_fermi_level_per_eV_per_atom": 0.39, "unenhanced_sommerfeld_coefficient_mJ_per_K2_per_mol_of_atoms": 0.92, "density_g_per_cm3": 6.28, "volume_Å3_per_atom": 32.52, "magnetic_order": "none", "formation_energy_with_spin_orbit_eV_per_atom": -0.556, "band_gap_with_spin_orbit_eV": 0.0, "states_at_fermi_level_with_spin_orbit_per_eV_per_atom": 0.39, "dimensions_of_bonding": 3, "is_polar": false, "nearest_neighbours_Å": {"Sn–Sn": 2.96, "In–Sn": 3.03, "Ba–In": 3.57}, "neighbours": {"Ba": "4 In (2 at 3.57, 1 at 3.65 and 1 at 3.70 Å), 8 Sn at 3.62 to 4.24 Å and 2 Ba at 4.36 Å [1 more In at 4.26 Å]", "In": "5 Sn (2 at 3.03, 1 at 3.17 and 2 at 3.40 Å) and 4 Ba (2 at 3.57, 1 at 3.65 and 1 at 3.70 Å)", "Sn1": "2 Sn at 3.25 Å, 4 In at 3.40 Å and 6 Ba (4 at 3.72 and 2 at 4.24 Å)", "Sn2": "2 Sn at 2.96 and 3.25 Å, 3 In (2 at 3.03 and 1 at 3.17 Å) and 4 Ba (2 at 3.62 and 2 at 3.78 Å) [1 more Ba at 4.17 Å]"}, "lowest_mixture_of_other_formulas": [{"formula": "BaSn2", "space_group": "P-3m1", "share_of_atoms": 0.643, "formation_energy_eV_per_atom": -0.696, "structure_is_from": "the Materials Project"}, {"formula": "BaIn4", "space_group": "I4/mmm", "share_of_atoms": 0.357, "formation_energy_eV_per_atom": -0.513, "structure_is_from": "the Materials Project"}], "energy_above_that_mixture_meV_per_atom": 77}, "notes_on_the_results": {"notes": ["The relaxed crystal is itself among the listed phases, one from Alexandria.", "No moments survive from a start with parallel spins."]}, "run_times": {"relaxation_and_ground_state": ["The learned potential PET-MAD, first guess at the structure, which DFT may not use (7 atoms): 12 s on 4 vCPUs (Intel Xeon).", "r²SCAN single point, 3 runs (7 atoms): from 11 s (36 k-points, spin-polarised) to 19 s (180 k-points, spin-polarised, light settings) on 4 vCPUs (AMD EPYC), summing to 43 s.", "r²SCAN single point (7 atoms, 450 k-points): 10 s on 16 vCPUs (AMD EPYC).", "r²SCAN relaxation (7 atoms, 200 k-points, 6 steps): 11 s on 16 vCPUs (AMD EPYC).", "r²SCAN single point with band energies (7 atoms, 240 k-points, bands at 282 k-points): 12 s on 16 vCPUs (AMD EPYC).", "r²SCAN single point with density of states (7 atoms, 100 k-points, 800-point k-mesh for the density of states): 11 s on 16 vCPUs (AMD EPYC).", "r²SCAN+SOC single point with density of states (7 atoms, 100 k-points, 800-point k-mesh for the density of states): 31 s on 16 vCPUs (AMD EPYC).", "Together these used 24 vCPU-minutes."]}}